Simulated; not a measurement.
{"formula": "Lu2Ir3Si5", "space_group": "Ibam", "property": "Bader charges", "method": {"name": "r²SCAN, with Bader's analysis of the density", "program": "our DFT code", "known_error": "In our tests on over 100 crystals, our DFT code's and VASP's mean charges of an element differed by 0.01 e in the median, and by about 0.3 e at most, in perchlorates, where our DFT code's match a calculation with all the electrons."}, "notes": ["Sites are numbered by element in the order of the structure's list, and are given only where an element's atoms differ by 0.05 e or more.", "A Bader charge is not an oxidation state: in a salt it's usually smaller, and in an alloy it also counts how the atoms share the space.", "Our own script averages the atoms' charges, and gives any maximum of the density on a bond between two like atoms of a non-metal or metalloid to those atoms.", "Electrons between the atoms, as in an electride, count as an atom's unless the density has a maximum there.", "The values leave out spin–orbit coupling."], "values": {"mean_charges_e": {"Lu": 1.76, "Ir": -2.28, "Si": 0.66}, "charges_of_unlike_sites_e": {"Ir1": -1.72, "Ir2": -2.55, "Si1": 0.93, "Si2": 0.6, "Si3": 0.59}, "mean_basin_volumes_Å3": {"Lu": 13.9, "Ir": 24.0, "Si": 12.3}}, "structure": {"cell": {"a": 9.955, "b": 11.268, "c": 5.75}, "sites": [["Lu", "8j", 0.2272, 0.3687, 0], ["Ir", "4a", 0, 0, 0.25], ["Ir", "8j", 0.1163, 0.6397, 0], ["Si", "4b", 0.5, 0, 0.25], ["Si", "8g", 0, 0.2264, 0.25], ["Si", "8j", 0.1556, 0.1054, 0]], "relaxed_in": "r²SCAN", "starting_structure": "a calculated one from the Materials Project"}, "ground_state": {"method": "r²SCAN", "program": "our DFT code", "energy_above_hull_meV_per_atom": 0, "magnetic_order": "none"}, "run_times": {"this_property": ["Our DFT code, r²SCAN single point with Bader charges (20 atoms, 288 k-points): 24 s on 16 vCPUs (AMD EPYC)."]}}